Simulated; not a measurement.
{"formula": "Ga7BN8", "space_group": "Cm", "property": "shifts of the vibrations at Γ with pressure", "method": {"name": "harmonic modes at Γ, from force constants by perturbation theory in r²SCAN, in cells with 2% less and more volume, with the shape and atoms relaxed", "program": "The DFT code, with our own scripts for the modes and their slopes", "known_error": "In our tests on 14 insulators without moments, half of 62 measured slopes, all under 10 cm⁻¹ per GPa, were met within 0.4, and nine in ten within 1.1."}, "notes": ["A Grüneisen parameter is −d ln ν/d ln V, and a slope is that times the frequency over the bulk modulus, both at zero pressure and 0 K.", "In our tests, two codes' Grüneisen parameters differed by up to 0.15 for lines above 170 cm⁻¹, and mostly by up to 0.4 for those from 90 to 150, and none under 90 was compared. For a line near 90 cm⁻¹ that pressure softens fast, they were −5.9 and −4.4.", "Polar modes are taken at their transverse frequencies.", "The cell's angles change too, so the axes' changes needn't add up to the volume's.", "The remaining notes are on the crystal's structure and ground state.", "The gap in r²SCAN is typically 20 to 30% too narrow, by our tests."], "structure": {"cell": {"a": 10.127, "b": 6.215, "c": 7.377, "beta": 133.1}, "sites": [["Ga", "2a", 0, 0, 0], ["Ga", "2a", 0.0972, 0, 0.6761], ["Ga", "2a", 0.5184, 0, 0.0025], ["Ga", "4b", 0.2661, 0.2506, 0.5136], ["Ga", "4b", 0.3446, 0.2446, 0.1737], ["B", "2a", 0.5934, 0, 0.6744], ["N", "2a", 0.3287, 0, 0.0038], ["N", "2a", 0.4301, 0, 0.6711], ["N", "2a", 0.792, 0, 0.9683], ["N", "2a", 0.9101, 0, 0.6752], ["N", "4b", 0.0777, 0.2775, 0.5267], ["N", "4b", 0.1548, 0.2452, 0.1754]], "relaxed_in": "r²SCAN", "starting_structure": "an ordered model of a disordered alloy, made by putting other elements into a structure from the Materials Project or the Crystallography Open Database and relaxing it with the learned potential PET-OMat"}, "values": {"highest_mode_slope_cm-1_per_GPa": 3.9, "highest_mode_gruneisen_parameter": 1.06, "least_gruneisen_parameter_of_modes_from_50_cm-1": -0.3, "modes": [{"frequency_cm-1": 144, "symmetry": "A″", "allowed_in": "Raman and infrared", "gruneisen_parameter": 0.0, "slope_cm-1_per_GPa": 0.0, "kinetic_energy_and_motion": "Ga 90%"}, {"frequency_cm-1": 148, "symmetry": "A′", "allowed_in": "Raman and infrared", "gruneisen_parameter": -0.3, "slope_cm-1_per_GPa": -0.2, "kinetic_energy_and_motion": "Ga 88%"}, {"frequency_cm-1": 149, "symmetry": "A″", "allowed_in": "Raman and infrared", "gruneisen_parameter": 0.0, "slope_cm-1_per_GPa": 0.0, "kinetic_energy_and_motion": "Ga 89%"}, {"frequency_cm-1": 170, "symmetry": "A″", "allowed_in": "Raman and infrared", "gruneisen_parameter": 0.13, "slope_cm-1_per_GPa": 0.1, "kinetic_energy_and_motion": "Ga 91%"}, {"frequency_cm-1": 171, "symmetry": "A′", "allowed_in": "Raman and infrared", "gruneisen_parameter": 0.17, "slope_cm-1_per_GPa": 0.1, "kinetic_energy_and_motion": "Ga 91%"}, {"frequency_cm-1": 172, "symmetry": "A″", "allowed_in": "Raman and infrared", "gruneisen_parameter": 0.29, "slope_cm-1_per_GPa": 0.2, "kinetic_energy_and_motion": "Ga 93%"}, {"frequency_cm-1": 175, "symmetry": "A″", "allowed_in": "Raman and infrared", "gruneisen_parameter": 0.16, "slope_cm-1_per_GPa": 0.1, "kinetic_energy_and_motion": "Ga 91%"}, {"frequency_cm-1": 176, "symmetry": "A′", "allowed_in": "Raman and infrared", "gruneisen_parameter": 0.16, "slope_cm-1_per_GPa": 0.1, "kinetic_energy_and_motion": "Ga 91%"}, {"frequency_cm-1": 184, "symmetry": "A″", "allowed_in": "Raman and infrared", "gruneisen_parameter": 0.25, "slope_cm-1_per_GPa": 0.2, "kinetic_energy_and_motion": "Ga 92%"}, {"frequency_cm-1": 187, "symmetry": "A′", "allowed_in": "Raman and infrared", "gruneisen_parameter": 0.37, "slope_cm-1_per_GPa": 0.3, "kinetic_energy_and_motion": "Ga 93%"}, {"frequency_cm-1": 220, "symmetry": "A′", "allowed_in": "Raman and infrared", "gruneisen_parameter": 0.47, "slope_cm-1_per_GPa": 0.5, "kinetic_energy_and_motion": "Ga 91%"}, {"frequency_cm-1": 234, "symmetry": "A′", "allowed_in": "Raman and infrared", "gruneisen_parameter": 0.57, "slope_cm-1_per_GPa": 0.6, "kinetic_energy_and_motion": "Ga 89%"}, {"frequency_cm-1": 247, "symmetry": "A″", "allowed_in": "Raman and infrared", "gruneisen_parameter": 0.47, "slope_cm-1_per_GPa": 0.6, "kinetic_energy_and_motion": "Ga 87%"}, {"frequency_cm-1": 276, "symmetry": "A′", "allowed_in": "Raman and infrared", "gruneisen_parameter": 0.71, "slope_cm-1_per_GPa": 0.9, "kinetic_energy_and_motion": "Ga 91%"}, {"frequency_cm-1": 326, "symmetry": "A′", "allowed_in": "Raman and infrared", "gruneisen_parameter": 0.87, "slope_cm-1_per_GPa": 1.4, "kinetic_energy_and_motion": "Ga 97%"}, {"frequency_cm-1": 346, "symmetry": "A′", "allowed_in": "Raman and infrared", "gruneisen_parameter": 1.02, "slope_cm-1_per_GPa": 1.7, "kinetic_energy_and_motion": "Ga 98%"}, {"frequency_cm-1": 355, "symmetry": "A″", "allowed_in": "Raman and infrared", "gruneisen_parameter": 1.14, "slope_cm-1_per_GPa": 1.9, "kinetic_energy_and_motion": "Ga 96%"}, {"frequency_cm-1": 361, "symmetry": "A′", "allowed_in": "Raman and infrared", "gruneisen_parameter": 0.93, "slope_cm-1_per_GPa": 1.6, "kinetic_energy_and_motion": "Ga 99%"}, {"frequency_cm-1": 444, "symmetry": "A″", "allowed_in": "Raman and infrared", "gruneisen_parameter": 3.11, "slope_cm-1_per_GPa": 6.6, "kinetic_energy_and_motion": "N 83%"}, {"frequency_cm-1": 455, "symmetry": "A′", "allowed_in": "Raman and infrared", "gruneisen_parameter": 1.6, "slope_cm-1_per_GPa": 3.5, "kinetic_energy_and_motion": "N 75%, Ga 19%; shifts BN₄ groups"}, {"frequency_cm-1": 469, "symmetry": "A′", "allowed_in": "Raman and infrared", "gruneisen_parameter": 1.78, "slope_cm-1_per_GPa": 4.0, "kinetic_energy_and_motion": "N 68%, Ga 21%; shifts BN₄ groups"}, {"frequency_cm-1": 471, "symmetry": "A″", "allowed_in": "Raman and infrared", "gruneisen_parameter": 2.29, "slope_cm-1_per_GPa": 5.2, "kinetic_energy_and_motion": "N 43%, B 39%, Ga 17%"}, {"frequency_cm-1": 504, "symmetry": "A′", "allowed_in": "Raman and infrared", "gruneisen_parameter": 2.77, "slope_cm-1_per_GPa": 6.7, "kinetic_energy_and_motion": "N 52%, B 42%; stretches B–N antisymmetrically"}, {"frequency_cm-1": 555, "symmetry": "A″", "allowed_in": "Raman and infrared", "gruneisen_parameter": 1.5, "slope_cm-1_per_GPa": 4.0, "kinetic_energy_and_motion": "N 93%; turns BN₄ groups"}, {"frequency_cm-1": 571, "symmetry": "A″", "allowed_in": "Raman and infrared", "gruneisen_parameter": 1.43, "slope_cm-1_per_GPa": 3.9, "kinetic_energy_and_motion": "N 92%; turns BN₄ groups"}, {"frequency_cm-1": 573, "symmetry": "A′", "allowed_in": "Raman and infrared", "gruneisen_parameter": 1.42, "slope_cm-1_per_GPa": 3.9, "kinetic_energy_and_motion": "N 92%; turns BN₄ groups"}, {"frequency_cm-1": 592, "symmetry": "A′", "allowed_in": "Raman and infrared", "gruneisen_parameter": 1.81, "slope_cm-1_per_GPa": 5.1, "kinetic_energy_and_motion": "N 88%"}, {"frequency_cm-1": 601, "symmetry": "A″", "allowed_in": "Raman and infrared", "gruneisen_parameter": 1.4, "slope_cm-1_per_GPa": 4.0, "kinetic_energy_and_motion": "N 92%; stretches Ga–N"}, {"frequency_cm-1": 605, "symmetry": "A′", "allowed_in": "Raman and infrared", "gruneisen_parameter": 1.41, "slope_cm-1_per_GPa": 4.1, "kinetic_energy_and_motion": "N 86%; stretches Ga–N"}, {"frequency_cm-1": 615, "symmetry": "A″", "allowed_in": "Raman and infrared", "gruneisen_parameter": 1.31, "slope_cm-1_per_GPa": 3.9, "kinetic_energy_and_motion": "N 85%; stretches Ga–N"}, {"frequency_cm-1": 617, "symmetry": "A′", "allowed_in": "Raman and infrared", "gruneisen_parameter": 1.33, "slope_cm-1_per_GPa": 3.9, "kinetic_energy_and_motion": "N 90%; stretches Ga–N"}, {"frequency_cm-1": 626, "symmetry": "A″", "allowed_in": "Raman and infrared", "gruneisen_parameter": 1.37, "slope_cm-1_per_GPa": 4.1, "kinetic_energy_and_motion": "N 90%; stretches Ga–N"}, {"frequency_cm-1": 631, "symmetry": "A′", "allowed_in": "Raman and infrared", "gruneisen_parameter": 1.34, "slope_cm-1_per_GPa": 4.0, "kinetic_energy_and_motion": "N 83%; stretches Ga–N"}, {"frequency_cm-1": 662, "symmetry": "A″", "allowed_in": "Raman and infrared", "gruneisen_parameter": 1.38, "slope_cm-1_per_GPa": 4.4, "kinetic_energy_and_motion": "N 89%; stretches Ga–N"}, {"frequency_cm-1": 670, "symmetry": "A′", "allowed_in": "Raman and infrared", "gruneisen_parameter": 1.38, "slope_cm-1_per_GPa": 4.4, "kinetic_energy_and_motion": "N 84%; stretches Ga–N"}, {"frequency_cm-1": 676, "symmetry": "A′", "allowed_in": "Raman and infrared", "gruneisen_parameter": 1.2, "slope_cm-1_per_GPa": 3.9, "kinetic_energy_and_motion": "N 82%; stretches Ga–N"}, {"frequency_cm-1": 683, "symmetry": "A″", "allowed_in": "Raman and infrared", "gruneisen_parameter": 1.13, "slope_cm-1_per_GPa": 3.7, "kinetic_energy_and_motion": "N 71%, B 22%; stretches Ga–N"}, {"frequency_cm-1": 706, "symmetry": "A′", "allowed_in": "Raman and infrared", "gruneisen_parameter": 1.26, "slope_cm-1_per_GPa": 4.3, "kinetic_energy_and_motion": "N 81%; stretches Ga–N"}, {"frequency_cm-1": 713, "symmetry": "A′", "allowed_in": "Raman and infrared", "gruneisen_parameter": 1.34, "slope_cm-1_per_GPa": 4.6, "kinetic_energy_and_motion": "N 95%; stretches Ga–N"}, {"frequency_cm-1": 716, "symmetry": "A′", "allowed_in": "Raman and infrared", "gruneisen_parameter": 1.25, "slope_cm-1_per_GPa": 4.3, "kinetic_energy_and_motion": "N 78%, B 19%; stretches Ga–N"}, {"frequency_cm-1": 716, "symmetry": "A″", "allowed_in": "Raman and infrared", "gruneisen_parameter": 1.11, "slope_cm-1_per_GPa": 3.8, "kinetic_energy_and_motion": "N 90%; stretches Ga–N"}, {"frequency_cm-1": 740, "symmetry": "A′", "allowed_in": "Raman and infrared", "gruneisen_parameter": 1.18, "slope_cm-1_per_GPa": 4.2, "kinetic_energy_and_motion": "N 96%; stretches Ga–N"}, {"frequency_cm-1": 750, "symmetry": "A″", "allowed_in": "Raman and infrared", "gruneisen_parameter": 1.08, "slope_cm-1_per_GPa": 3.9, "kinetic_energy_and_motion": "N 88%; stretches Ga–N"}, {"frequency_cm-1": 761, "symmetry": "A′", "allowed_in": "Raman and infrared", "gruneisen_parameter": 1.04, "slope_cm-1_per_GPa": 3.8, "kinetic_energy_and_motion": "N 81%, B 17%; stretches Ga–N"}, {"frequency_cm-1": 770, "symmetry": "A′", "allowed_in": "Raman and infrared", "gruneisen_parameter": 1.06, "slope_cm-1_per_GPa": 3.9, "kinetic_energy_and_motion": "N 69%, B 28%; stretches Ga–N"}], "bulk_modulus_GPa": 209, "percent_change_of_axes_for_1_percent_of_volume": {"a": 0.32, "b": 0.35, "c": 0.33}}, "ground_state": {"method": "r²SCAN", "program": "dft", "energy_above_hull_meV_per_atom": 136, "magnetic_order": "none"}, "notes_on_the_results": {"notes": ["A separate calculation of its harmonic spectrum, by frozen waves, found no imaginary mode at its own wavevectors."]}, "run_times": {"this_property": ["r²SCAN relaxation in a fixed cell, 7 runs (16 atoms, 245 k-points): from 13 s (2 steps) to 85 s (4 steps) on 16 vCPUs, summing to 3.4 min.", "r²SCAN DFPT Γ-point phonons with their ground state, 3 runs (16 atoms, 100 k-points): 49 to 53 s each on 16 vCPUs (AMD EPYC), summing to 2.5 min.", "Together these used 95 vCPU-minutes."]}}